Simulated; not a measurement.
{"material": "amorphous Hf₆₅Sc₃₅ oxynitride with 50% N", "nominal_atomic_percent": {"Hf": 26.42, "N": 29.67, "O": 29.67, "Sc": 14.23}, "how_its_cells_were_made": "The learned potential PET-MAD-S 1.6 cooled 6 melts of about 101 atoms (starting temperature 4400 to 4500 K) at 97 to 290 K/ps, with its pressure corrected to DFT's, to 45% of their starting temperature, and then to 300 K in a few ps. VASP, in r²SCAN+rVV10 without spin, then relaxed each glass's atoms and volume at 0 K. Springs kept the hot anions from pairing. So fast a quench leaves more disorder than a real glass has, and the composition may really crystallise or unmix.", "cell": "Number 2 of 6. One cell's values scatter about the glass's.", "atoms_in_the_cell": {"Hf": 27, "N": 30, "O": 30, "Sc": 14}, "structure": {"method": "A learned potential's quench, last relaxed in r²SCAN+rVV10 by our DFT code.", "cubic_cell_side_angstrom": 10.876, "positions_angstrom": {"Hf": [[0.02, 7.99, 0.67], [9.09, 5.04, 7.52], [6.51, 2.82, 3.29], [3.84, 4.95, 3.73], [1.61, 2.16, 3.62], [9.47, 2.6, 1.51], [8.84, 10.41, 0.04], [4.08, 2.99, 1.18], [3.98, 2.15, 5.64], [9.08, 0.92, 7.7], [4.8, 0.14, 3.43], [3.35, 9.41, 8.69], [1.1, 4.85, 1.69], [3.91, 3.22, 8.85], [2.36, 10.56, 1.03], [8.23, 8.72, 7.89], [5.86, 8.51, 10.35], [3.36, 6.39, 0.13], [7.22, 3.08, 10.1], [4.62, 8.09, 2.76], [6.58, 5.79, 5.16], [6.71, 5.46, 1.08], [0.91, 4.92, 9.37], [1.02, 5.04, 5.65], [9.52, 2.64, 4.66], [5.84, 6.12, 8.25], [6.78, 2.94, 6.57]], "N": [[5.13, 2.17, 7.5], [8.1, 3.96, 0.94], [7.09, 4.99, 7.03], [7.06, 7.53, 9.14], [2.63, 3.66, 2.48], [5.23, 6.93, 6.47], [5.06, 10.29, 9.57], [6.95, 9.66, 6.58], [9.72, 9.39, 1.63], [10.28, 3.91, 6.29], [0.11, 0.99, 8.32], [1.98, 8.7, 7.29], [3.1, 0.87, 4.2], [8.1, 2.8, 8.32], [5.39, 4.32, 2.14], [6.11, 9.34, 3.64], [8.25, 1.61, 5.95], [1.35, 6.4, 10.66], [5.32, 3.92, 4.94], [4.03, 7.57, 9.32], [10.64, 3.76, 2.97], [0.17, 1.32, 4.89], [7.05, 9.62, 0.76], [2.3, 3.43, 5.29], [5.29, 1.57, 2.06], [2.91, 6.43, 2.25], [3.45, 8.84, 4.25], [9.77, 9.76, 6.94], [8.48, 1.7, 3.05], [5.84, 1.33, 4.77]], "O": [[10.2, 1.14, 0.24], [2.63, 1.04, 6.81], [2.67, 6.2, 5.05], [0.04, 6.49, 4.59], [0.68, 9.2, 4.47], [9.25, 7.04, 7.11], [8.92, 9.56, 4.16], [5.32, 6.5, 3.73], [8.2, 6.95, 4.6], [4.3, 9.99, 6.91], [1.85, 10.12, 9.98], [3.39, 4.44, 10.61], [7.93, 4.27, 4.22], [7.66, 1.34, 0.15], [1.41, 5.68, 7.5], [10.72, 6.49, 2.02], [9.99, 8.91, 9.82], [9.89, 5.13, 9.29], [2.78, 1.55, 0.18], [5.26, 7.13, 0.9], [1.56, 8.79, 1.61], [7.97, 10.59, 8.93], [6.23, 4.92, 10.02], [1.09, 0.68, 2.23], [4.19, 9.93, 1.54], [1.88, 3.11, 8.66], [4.06, 4.98, 8.06], [5.25, 2.44, 10.28], [7.96, 6.71, 1.99], [0.53, 3.62, 0.16]], "Sc": [[5.83, 0.46, 0.38], [1.74, 7.61, 3.66], [5.84, 0.09, 7.82], [3.1, 6.82, 7.08], [9.88, 8.21, 5.43], [0.37, 9.68, 8.3], [0.94, 1.74, 10.05], [1.02, 2.11, 6.8], [9.27, 5.73, 3.33], [2.34, 10.09, 5.57], [5.31, 8.76, 5.65], [7.9, 8.69, 2.55], [10.51, 10.51, 3.33], [7.54, 10.8, 4.92]]}}, "density": {"method": "The volume that VASP's r²SCAN+rVV10 gave after the learned potential's quench.", "known_error": "It was 4% from the measured density (root mean square) in 45 oxide glasses and dense films.", "g_per_cm3": 8.19}, "thermal_conductivity": {"method": "Calculated by the harmonic theory of Allen and Feldman, in r²SCAN+rVV10 without spin, by our plane-wave PAW DFT code. That relaxed the cell's atoms again at its volume, to 0.003 eV/Å, and found its force constants by perturbation theory, at 500 eV and Γ. They were interpolated to 4×4×4 wavevectors, with the long-ranged forces of the Born charges. A mode's diffusivity sums its couplings to the others by the heat flux, and we gave that sum's delta function a Gaussian's standard deviation of 1.1 meV, which is four spacings of the lower half of the modes. The modes have Bose–Einstein statistics, and the structure is frozen at every temperature. Anharmonicity, the long free paths of sound waves, any electrons' heat and a film's interfaces are left out.", "known_error": "It usually reads low, and it failed its check on films. For about 55 bulk oxide glasses at room temperature, it gave a median 0.8 of the measured value, and 0.65 to 1.1 for eight in ten. About a quarter of those were measured as diffusivities, which we multiplied by our own heat capacities. For 19 oxide and nitride films the median was 0.8 too, but that range was 0.5 to 1.6, and it predicted the changes between one laboratory's films no better than assuming none. In–Zn and In–Ga–Zn oxides read 0.45 to 0.75, and no oxide of Hf or Zr could be checked. Other temperatures are nearly unchecked, and the cold values can be much lower still, as Si₃N₄'s was at 100 K.", "at_300_k_w_per_m_k": 0.839, "along_x_y_and_z_at_300_k_w_per_m_k": [0.886, 0.841, 0.788], "by_temperature_w_per_m_k": {"100 K": 0.415, "150 K": 0.57, "200 K": 0.689, "250 K": 0.776, "300 K": 0.839, "400 K": 0.917, "500 K": 0.96, "600 K": 0.986}}, "dielectric_response": {"method": "Perturbation theory in r²SCAN+rVV10 by our DFT code, on a shifted 2×2×2 mesh, with the ions' part from the harmonic modes at Γ. One soft mode can dominate that part in a cell.", "known_error": "These weren't themselves checked against measurements. In 356 oxide cells both constants were a median 2% above those of a method in VASP, whose static constant erred by about 25% against measured oxides. That one was 1.6 to 1.8 times too high for five of nine films with much La or Zr, and only 0.4 to 0.6 of the four highest measured constants, those of Nb₂O₅, SrTa₂O₆, LaLuO₃ and a bismuth borate.", "electronic_dielectric_constant": 5.98, "static_dielectric_constant": 27.8, "mean_born_charges_e": {"Hf": 4.75, "N": -3.34, "O": -2.72, "Sc": 3.83}}, "notes_on_the_results": {"remarks": ["1 of the 6 melts showed Bragg peaks at first, and ended amorphous only when cooled again, faster."]}, "run_times": ["r²SCAN+rVV10 relaxation, perturbation theory with a field and Allen–Feldman sums in our DFT code (101 atoms): 901 s on 16 vCPUs (AMD EPYC)."]}